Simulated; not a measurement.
{"formula": "BaTiO3", "space_group": "R3m", "property": "a dopant's or impurity's charge states, levels and formation energy", "of": {"defect": "interstitial Ta"}, "series": ["Guests between the atoms in BaTiO3 (R3m)", "Ta between the atoms in different crystals"], "results": {"r²SCAN": {"method": {"name": "r²SCAN supercell at one k-point, searched from several starting structures in PBEsol, with more supplied afterwards, corrected for its size, and set against HSE06's band edges, with the energies of the states that are stable or nearly so from a larger supercell of 130 atoms", "program": "VASP 6.6.1 for the supercells and the alignment of the band edges, and our DFT code for the host's permittivities, gap in HSE06 and competing phases, with our own scripts for the search, the relaxations and the size correction", "known_error": "As it's run here, against 10 measured levels of interstitials (all in Si or Ge), this method was 0.08 eV off on average, or 7% of the gap (18% at worst), where guessing mid-gap is 27% off. Any that it didn't find in the gap (2) count as at its edge. That passed our mark. As it's run here, against 33 measured levels of 4d and 5d metals on a site (21 in Si or Ge), this method was 0.18 eV off on average, or 14% of the gap (35% at worst), and mostly too high, where guessing mid-gap is 26% off. Any that it didn't find in the gap (5) count as at its edge. That passed our mark. The tests of the method as it's run here weren't blind: the calculation, and our rules for which values count, were refined after results on those cases had been seen, though nothing was fitted to them. Formation energies were checked only for 8 interstitial 3d metals in Si, and were 0.43 eV (16%) from measured ones on average, and mostly too low.", "formation_energies": "They are VASP's, all lowered by 0.76 eV, which is our DFT code's difference from it on single points at a charge of +5, each with its own elements. That is because VASP's PAW files here are lighter. At a charge of +4 the shifted energy still lies about 0.12 eV below our DFT code's. The codes' difference can change with the guest's valence and bonds, so at another charge most of that shift may not apply."}, "values": {"host_band_gap_in_HSE06_eV": 3.96, "stable_charges": [5, 4, 3], "further_charges_may_be_stable": true, "transition_levels": [{"charges": "+5/+4", "above_valence_band_eV": 2.61, "below_conduction_band_eV": 1.35}, {"charges": "+4/+3", "above_valence_band_eV": null, "below_conduction_band_eV": null}], "formation_energy_with_fermi_level_at_valence_band_top_eV": {"+5": -11.26, "+4": -8.65, "+3": null}, "formation_energy_with_fermi_level_in_mid_gap_eV": -1.36, "growth_for_these_energies": {"favours_the_defect": "most", "chemical_potentials_from_elements_at_0_K_eV": {"Ta": 0.0}, "in_equilibrium_with": ["elemental Ta"]}, "unpaired_electrons": {"+5": 0, "+4": 1}, "capture_of_a_carrier": {"charge_before": 4, "captures": "hole", "zero_phonon_line_eV": 2.61, "relaxation_energy_eV": 0.97, "mean_phonon_energy_meV": null, "huang_rhys_factor": null, "classical_barrier_to_nonradiative_capture_eV": null, "emission_peak_if_radiative_eV": 1.64, "emission_width_at_300_K_eV": null}}, "bader_charges": {"method": "Bader's partition of r²SCAN's density in our DFT code, on VASP's structures and spins, in units of e. They are usually much smaller than formal charges.", "by_the_cell's_charge": {"+5": {"guest": 2.99, "nearest_neighbours": [{"element": "O", "count": 6, "mean_charge": -1.3, "in_the_perfect_crystal": -1.29}]}, "+4": {"guest": 2.97, "nearest_neighbours": [{"element": "O", "count": 6, "mean_charge": -1.3, "in_the_perfect_crystal": -1.29}]}}}, "second_code": {"method": "Our DFT code repeated the stable states in r²SCAN as single points on VASP's structures and spins, with its own PAW files and its own energies of the elements. It then searched each for a lower electronic state, with the spin free and the atoms held. The structures, the band edges, any change in a larger supercell and any hydrogen-like estimate are taken from the first calculation, so those aren't checked.", "levels_above_valence_band": {"(+5/+4)": {"VASP_eV": 2.61, "dft_eV": 2.73, "difference_as_percent_of_the_gap": 3.0}}, "formation_energy_from_the_elements_in_mid_gap": {"dft_eV": -1.36, "difference_as_percent": -126.1}, "search_by_charge": {"+5": "It found no state more than 0.05 eV lower.", "+4": "It found no state more than 0.05 eV lower."}}}, "HSE06": {"method": {"name": "HSE06 supercell at one k-point, with the atoms relaxed from where r²SCAN left them after a search in PBEsol, and also from where the other hybrid did, and from the structures that were supplied afterwards, and corrected for its size, with r²SCAN's changes of energy in a larger supercell of 130 atoms", "program": "Our DFT code, after the semilocal runs in VASP 6.6.1, with our own scripts for the search, the relaxations and the size correction", "known_error": "As it's run here, against 9 measured levels of interstitials (all in Si or Ge), this method was 0.13 eV off on average, or 12% of the gap (28% at worst), where guessing mid-gap is 26% off. Any that it didn't find in the gap (2) count as at its edge. That missed our pass mark, since it lacked over a fifth of the levels. It gave no value for 1 more. As it's run here, against 33 measured levels of 4d and 5d metals on a site (21 in Si or Ge), this method was 0.12 eV off on average, or 10% of the gap (32% at worst), and mostly too high, where guessing mid-gap is 26% off. Any that it didn't find in the gap (6) count as at its edge. That passed our mark. The tests of the method as it's run here weren't blind: the calculation, and our rules for which values count, were refined after results on those cases had been seen, though nothing was fitted to them."}, "values": {"host_band_gap_eV": 4.16, "stable_charges": null, "transition_levels": [{"charges": "+5/+4", "above_valence_band_eV": 2.62, "below_conduction_band_eV": 1.54}, {"charges": "+4/+3", "above_valence_band_eV": 3.3, "below_conduction_band_eV": 0.86}, {"charges": "+3/+2", "above_valence_band_eV": null, "below_conduction_band_eV": null}, {"charges": "+2/+1", "above_valence_band_eV": null, "below_conduction_band_eV": null}, {"charges": "+1/0", "above_valence_band_eV": null, "below_conduction_band_eV": null}], "capture_of_a_carrier": {"charge_before": 4, "captures": "hole", "zero_phonon_line_eV": 2.62, "relaxation_energy_eV": 1.22, "mean_phonon_energy_meV": null, "huang_rhys_factor": null, "classical_barrier_to_nonradiative_capture_eV": null, "emission_peak_if_radiative_eV": 1.4, "emission_width_at_300_K_eV": null}}}, "DD-RSH-CAM": {"method": {"name": "DD-RSH-CAM supercell at one k-point, with the atoms relaxed from where r²SCAN left them after a search in PBEsol, and also from where the other hybrid did, and from the structures that were supplied afterwards, and corrected for its size, with r²SCAN's changes of energy in a larger supercell of 130 atoms", "program": "Our DFT code, after the semilocal runs in VASP 6.6.1, with our own scripts for the search, the relaxations and the size correction", "known_error": "As it's run here, against 9 measured levels of interstitials (all in Si or Ge), this method was 0.23 eV off on average, or 20% of the gap (54% at worst), and mostly too high, where guessing mid-gap is 26% off. Any that it didn't find in the gap (2) count as at its edge. That missed our pass mark, since it lacked over a fifth of the levels. It gave no value for 1 more. As it's run here, against 31 measured levels of 4d and 5d metals on a site (21 in Si or Ge), this method was 0.17 eV off on average, or 13% of the gap (32% at worst), and mostly too high, where guessing mid-gap is 25% off. Any that it didn't find in the gap (6) count as at its edge. That passed our mark. It gave no value for 2 more. The tests of the method as it's run here weren't blind: the calculation, and our rules for which values count, were refined after results on those cases had been seen, though nothing was fitted to them."}, "values": {"host_band_gap_eV": 5.19, "stable_charges": null, "transition_levels": [{"charges": "+5/+4", "above_valence_band_eV": 3.03, "below_conduction_band_eV": 2.16}, {"charges": "+4/+3", "above_valence_band_eV": 3.6, "below_conduction_band_eV": 1.59}, {"charges": "+3/+2", "above_valence_band_eV": null, "below_conduction_band_eV": null}, {"charges": "+2/+1", "above_valence_band_eV": null, "below_conduction_band_eV": null}, {"charges": "+1/0", "above_valence_band_eV": null, "below_conduction_band_eV": null}], "capture_of_a_carrier": {"charge_before": 4, "captures": "hole", "zero_phonon_line_eV": 3.03, "relaxation_energy_eV": 1.36, "mean_phonon_energy_meV": null, "huang_rhys_factor": null, "classical_barrier_to_nonradiative_capture_eV": null, "emission_peak_if_radiative_eV": 1.67, "emission_width_at_300_K_eV": null}}}}, "formation_energy_from_the_elements_in_mid_gap": {"about": "The guest comes from its element at 0 K, and any atom that it replaces returns to its own, so no compound limits their chemical potentials. The Fermi level is in the middle of HSE06's gap, and each method has its own lowest charge there. The elements have r²SCAN's structures and magnetic orders in each method, but for weak moments and moves worth under 0.05 eV, and any change that r²SCAN found in a larger supercell is added in each. Unless it's noted otherwise, the r²SCAN and rev-vdW-DF2 values are VASP's, shifted by our DFT code's difference from it on single points in r²SCAN. The HSE06 value comes from the same code and supercells as its levels, with no dispersion forces. The rev-vdW-DF2 value comes from single points in VASP on r²SCAN's structures and spins, at each charge within 0.5 eV of the lowest in r²SCAN. HSE06's and rev-vdW-DF2's formation energies haven't been checked against measurements. The shift of VASP's values is 0.76 eV downwards.", "r²SCAN": {"program": "VASP, shifted towards our DFT code", "charge": 5, "energy_eV": -1.36}, "HSE06": {"no_value": "It isn't settled in this method."}, "rev-vdW-DF2": {"program": "VASP, shifted towards our DFT code", "charge": 5, "energy_eV": -0.9}, "agreement": {"on_the_sign": "they agree", "spread_eV": 0.46, "spread_as_percent_of_the_mean_size": 41}}, "explaining_quantities": {"about": "These are for the first supercell, and the charges that came out stable, except those whose energy is only an estimate. Each functional relaxes from the last one's structure, and stops once it's predicted to gain under 8 meV more (16 in r²SCAN, after its first step), so distances may be a few hundredths of an Å off its own minimum, or still the last one's. One k-point can split bonds that should be equal, by as much as 6% for a soft centre in a narrow gap, and so a splitting of that size doesn't show a real distortion. A guest's move off its site may be false too. Orbitals are Kohn–Sham ones at the supercell's one k-point, which misses the band edges, and count from that functional's own valence-band top with no correction for the cell's charge, so they aren't transition levels. The nearest atoms needn't all be bonded.", "host_band_edges_on_r²SCAN's_structure_with_the_mean_potentials_aligned": {"r²SCAN": {"valence_band_top_eV": 0.0, "conduction_band_bottom_eV": 2.83}, "HSE06": {"valence_band_top_eV": -0.73, "conduction_band_bottom_eV": 3.23}}, "host_static_permittivity_in_r²SCAN_principal_values": [23.8, 46.5, 46.5], "r²SCAN": {"moments_and_shares": "within VASP's atomic spheres", "by_charge": {"+5": {"nearest_atoms_Å": {"O": [1.91, 1.95, 1.96, 2.09, 2.11, 2.14]}, "largest_move_of_a_host_atom_Å": 3.55, "the_cell's_moment_μB": 0, "highest_filled_orbital": {"eV": -0.26, "percent_on_the_guest": 0}, "lowest_empty_orbital": {"eV": 2.57, "percent_on_the_guest": 1}}, "+4": {"nearest_atoms_Å": {"O": [1.92, 1.92, 1.93, 2.08, 2.1, 2.11]}, "largest_move_of_a_host_atom_Å": 2.84, "the_cell's_moment_μB": 1, "moment_on_the_guest_μB": 0.0, "highest_filled_orbital": {"eV": 1.81, "percent_on_the_guest": 0}, "lowest_empty_orbital": {"eV": 2.63, "percent_on_the_guest": 1}}}}, "HSE06": {"moments_and_shares": "Hirshfeld's and Voronoi's, in our DFT code", "by_charge": {"+5": {"is_settled": false, "nearest_atoms_Å": {"O": [1.89, 1.93, 1.93, 2.11, 2.14, 2.14]}, "largest_move_of_a_host_atom_Å": 3.58, "the_cell's_moment_μB": 0, "highest_filled_orbital": {"eV": -0.25, "percent_on_the_guest": 0}, "lowest_empty_orbital": {"eV": 3.92, "percent_on_the_guest": 0}}, "+4": {"is_settled": false, "nearest_atoms_Å": {"O": [1.9, 1.91, 1.92, 2.1, 2.1, 2.1]}, "largest_move_of_a_host_atom_Å": 2.79, "the_cell's_moment_μB": 1, "moment_on_the_guest_μB": 0.01, "highest_filled_orbital": {"eV": 1.71, "percent_on_the_guest": 0}, "lowest_empty_orbital": {"eV": 3.97, "percent_on_the_guest": 2}}, "+3": {"is_settled": false, "nearest_atoms_Å": {"O": [1.89, 1.91, 1.91, 2.09, 2.1, 2.1]}, "largest_move_of_a_host_atom_Å": 2.81, "the_cell's_moment_μB": 0, "highest_filled_orbital": {"eV": 2.52, "percent_on_the_guest": 1}, "lowest_empty_orbital": {"eV": 4.09, "percent_on_the_guest": 1}}}}, "DD-RSH-CAM": {"moments_and_shares": "Hirshfeld's and Voronoi's, in our DFT code", "by_charge": {"+5": {"is_settled": false, "nearest_atoms_Å": {"O": [1.88, 1.91, 1.92, 2.12, 2.15, 2.16]}, "largest_move_of_a_host_atom_Å": 3.58, "the_cell's_moment_μB": 0, "highest_filled_orbital": {"eV": -0.24, "percent_on_the_guest": 0}, "lowest_empty_orbital": {"eV": 4.95, "percent_on_the_guest": 0}}, "+4": {"is_settled": false, "nearest_atoms_Å": {"O": [1.89, 1.91, 1.92, 2.1, 2.1, 2.1]}, "largest_move_of_a_host_atom_Å": 2.78, "the_cell's_moment_μB": 1, "moment_on_the_guest_μB": 0.01, "highest_filled_orbital": {"eV": 1.47, "percent_on_the_guest": 0}, "lowest_empty_orbital": {"eV": 4.99, "percent_on_the_guest": 2}}, "+3": {"is_settled": false, "nearest_atoms_Å": {"O": [1.88, 1.9, 1.91, 2.09, 2.1, 2.11]}, "largest_move_of_a_host_atom_Å": 2.8, "the_cell's_moment_μB": 0, "highest_filled_orbital": {"eV": 1.99, "percent_on_the_guest": 1}, "lowest_empty_orbital": {"eV": 5.12, "percent_on_the_guest": 1}}}}}, "structure": {"host": {"relaxed_in": "r²SCAN", "relaxed_by": "our DFT code", "cell": {"a": 5.68, "c": 6.994}, "sites": [["Ba", "3a", 0, 0, 0], ["Ti", "3a", 0, 0, 0.4865], ["O", "9b", 0.1634, 0.8366, 0.3496]], "starting_structure": "a measured one from the Crystallography Open Database"}, "defect_in_r²SCAN": {"supercell_vectors_Å": [[-5.68, 6.558, -4.663], [2.84, 8.198, 4.663], [5.68, 6.558, -4.663]], "the_16_nearest_atoms_from_the_guest_by_charge_Å": {"+5": [["O", 1.4, -0.84, -0.99], ["O", 0.01, 1.66, -1.03], ["O", -1.38, -0.79, -1.15], ["O", 1.44, 0.82, 1.27], ["O", -1.5, 0.55, 1.39], ["O", -0.22, -1.6, 1.39], ["Ti", -1.91, -1.17, 2.64], ["Ba", -0.01, -3.3, -1.05], ["Ba", 0.04, 0.02, -3.48], ["Ba", -2.85, 1.62, -1.19], ["Ba", 0.03, 3.27, 1.22], ["Ba", 2.86, -1.65, 1.16], ["Ba", 2.83, 1.72, -1.19], ["Ba", -3.19, -1.79, 0.55], ["Ba", 0.35, 0.13, 3.69], ["Ti", -2.89, 1.71, 2.26]], "+4": [["O", -1.32, 0.87, 1.08], ["O", 0.14, -1.58, 1.09], ["O", -1.3, -0.77, -1.21], ["O", 1.5, 0.88, 1.13], ["O", 1.55, -0.64, -1.27], ["O", 0.19, 1.65, -1.3], ["Ti", 1.55, 0.91, -2.48], ["Ba", -2.77, -1.66, 1.1], ["Ba", 0.04, 0.04, 3.46], ["Ba", 0.02, -3.23, -1.29], ["Ba", -2.78, 1.66, -1.28], ["Ba", 0.07, 3.34, 1.05], ["Ba", 2.94, -1.56, 1.08], ["Ba", -0.37, -0.18, -3.92], ["Ba", 3.37, 1.86, -0.86], ["Ti", -2.89, 1.75, 2.13]]}}}, "notes": {"on all the methods": ["Charges from +5 to +1 were calculated, in a supercell of 60 atoms whose images lie 9.8 Å apart. There, at one mean-value k-point, away from Γ, VASP relaxed 48 defect structures with PBEsol, and then, with r²SCAN, the best at each charge that the defect held. A relaxation stops, often at its first step in the second functional, once it is predicted to gain under 4 meV more in the first or 8 meV in the second (16 after its first step), and that gain is counted. One that runs out of steps may have up to 50 meV left. The size correction (after Kumagai and Oba) uses a static permittivity of 24 to 47 by axis. Of the structures in PBEsol, 24 began from random places, at charges of +5 and +4, and seven of these came to no usable end. Where PBEsol left other forms near the best there, the lowest few were relaxed in r²SCAN too. That stage found no clearly lower state that is counted. After all that, one more structure was supplied, since other runs of ours suggested a lower state or a further stable charge. At +5 there was one that we had reached by relaxations, at this charge or others, from a starting structure with the guest in a host atom's place and that atom beside it. That one was relaxed in r²SCAN in the first supercell and, if it was sound there, in the larger one, which decides. That lowered r²SCAN's own state by 0.96 eV at +5. Each form that we had reached so was also tried in PBEsol at any nearby charge where it seemed promising, and only the best were supplied.", "But for what was supplied, only its likeliest places and some random ones were calculated, so a lower one may have been missed.", "A guest that takes a host atom's site, and leaves that atom between the others, can count as this defect too, but the search often misses such forms. The values aren't compared with those of the two as separate defects, which may cost less.", "Only the nearest neighbours are listed, so longer bonds may be left out.", "Every value leaves out spin–orbit coupling, which in r²SCAN hardly changes the host's gap. It is strong in the 5d shell of Ta, so any level or spin that involves that shell is less sure.", "The host was relaxed with its symmetry kept. On a coarser k-mesh that both codes took, VASP's gap with the supercell's PAW files differs from our DFT code's in HSE06 by −0.079 eV (−2.0%), and in DD-RSH-CAM by −0.089 eV (−1.8%). The conduction-band bottom is set by our DFT code's gap, so depths below it from VASP's cells would change by as much against VASP's own.", "DD-RSH-CAM's share of exact exchange comes from the electronic permittivity in r²SCAN, and wasn't made self-consistent. Fitted to the screening in the random-phase approximation on r²SCAN's bands, its inverse range is 1.46 Å⁻¹.", "The search can still miss a lower structure. In 91 settled defects of a random sample, twelve further random starting structures at each charge that they held lowered the least energy at some Fermi level by over 0.1 eV in 11, in r²SCAN's first supercell. The median of those falls was 0.4 eV (17% of the gap), and the largest 1.9 eV. Counting unstable charges too, 27 of 424 states fell by over 0.1 eV. This record's values include no such further random structures.", "To scale any error here, 0.1 eV is 2.5% of this crystal's gap in HSE06. The tests and other runs of ours that the methods' notes cite mostly used earlier builds of the programs."], "on r²SCAN": ["Aligned by the mean electrostatic potential, HSE06's valence-band top lies 0.73 eV below r²SCAN's, and its conduction-band bottom 0.41 eV above r²SCAN's, whose gap is 2.83 eV with the supercell's settings. Unless it is said below, a deep level stays put while those edges move, so its depth changes by that edge's shift.", "With r²SCAN, VASP also relaxed the states that are stable or nearly so in a larger supercell, of 130 atoms whose images lie 12.7 Å apart, and corrected them likewise. That changed their energies by −0.08 eV at +5 and +0.04 eV at +4. The results include those changes, while the structures and the relaxation that follows a capture are the first cell's. Any other charge takes the change of the nearest one that was repeated. Counting from the valence-band top, the first cell alone gave (+5/+4) at 2.49 eV; (+4/+3) not settled; (+3/+2) not settled; (+2/+1) not settled; (+1/0) not settled. A still larger cell might move (+5/+4) by up to as much again, either way.", "The level (+4/+3) isn't given: a further electron may well be held like the one before it, but this method can't show how deeply. It isn't known whether the defect can turn negative.", "At a charge of +4, with one unpaired electron and 70% of the atoms' spin on one Ti, it has 6 O at 1.92 to 2.11 Å, and one Ti atom has moved 2.8 Å away from it. At a charge of +5, it has 6 O at 1.91 to 2.14 Å, and one Ti atom has moved 3.5 Å away from it.", "At a charge of +3 it or the atoms near it can rearrange, but the best such structure that was found misses being stable by 0.51 eV where it comes nearest: it has 6 O at 1.93 to 2.18 Å, and one Ti atom has moved 2.2 Å away from it.", "At a charge of +4 the defect can capture a hole from the valence-band top, which frees 2.61 eV. The atoms then rearrange, by 26.3 amu^½ Å in mass-weighted distance, and give 0.97 eV to phonons, so the emission peaks at 1.64 eV. Of that relaxation, 0.33 eV is the correction for the cell's size, mostly for the ions' polarisation beyond it. The motion and its forces are only those within the cell. An atom moves by 1.5 Å or more, even to the nearest copy of the final structure. Any error in HSE06's gap passes into these energies. So this capture's relaxation may include a step from one well to another, which one pair of parabolas doesn't describe, and no phonon energy, Huang–Rhys factor, barrier or width is given. The two charges' structures weren't found in matching places and orientations, and copies that are alike in the crystal can differ in energy in this supercell at its one k-point. So the final state was relaxed again from its copy nearest the initial structure, and ended 0.17 eV higher. The relaxation above is to the state as first found, and is unsure by at least that difference, which is 17% of it. This isn't the light of a transition within Ta's own d or f shells, which wasn't calculated. The hole is taken from its band's edge, though by this method it first traps itself in this crystal, by 0.28 eV, which would lower the zero-phonon line by as much. In our tests of an earlier version of this method in GaN, emission peaks were 0.15 to 0.9 eV too low, or 4 to 26% of its gap.", "Where Ta has a partly filled d or f shell, its levels are less sure, since r²SCAN misplaces such a shell. At a charge of +5 the correction for the cell's size is 2.0 eV. It takes the charge as a point, and hasn't been tested here at so high a charge, so what rests on that state is less sure than usual.", "These further numbers aren't settled. By r²SCAN's own states, at +5, +4 and +3, (+4/+3) lies 0.26 eV inside the conduction band.", "Whether a charge more negative than +3 is stable isn't known, since that turns on an energy that this method can't give.", "These numbers aren't settled, and are only for information. With the Fermi level at the valence-band top, the formation energy came out at −4.94 eV or less at a charge of +3, −1.12 eV or less at +2, 2.78 eV or less at +1 and 6.72 eV or less at 0. A bound isn't a run's energy, but that of the next charge with a weakly bound carrier added.", "With the Fermi level less than 2.25 eV above the valence-band top its energy is below zero, so it would form until it had pushed the Fermi level back.", "The size correction reaches 2.0 eV in the first supercell, so the energy at a charge of +5 is less sure. In such a compound of Ti, HSE06's gap may be too wide as well as too narrow, and the levels' depths err with it. The edges' error also passes into the formation energies of charged states, and of those with a shallow or localised carrier.", "The chemical potentials rest on energies at 0 K in r²SCAN, by our DFT code, of the elements, the host and any competing phases, each relaxed within its symmetry and searched for lower magnetic states in small cells. Those phases were picked from lists of known and predicted crystals by earlier calculations and learned potentials' estimates, so one may have been missed. Unmeasured cells that seem to be only the host with a little of the guest weren't counted.", "At a charge of +5 and +4 it has in effect taken one Ti's site in the first supercell, so the atom without a site is the host's."], "on HSE06": ["Our DFT code then relaxed the perfect cell and six of the defect's structures in HSE06, on the same lattice. The perfect cell's atoms moved by up to 0.04 Å, which gained 0.23 eV, and the defect's structures were given the same moves beforehand. The valence-band top and the gap of 4.16 eV are HSE06's by our DFT code for the crystal's own cell, whose atoms were relaxed likewise, but on a k-mesh and with its symmetry kept. That widened the gap by 0.20 eV.", "At each structure's end our DFT code searched for a lower electronic state, with the net spin free. The atoms were held in that search, so it can miss a state that is lower only once they have moved. For the states that count it found none more than 0.03 eV lower.", "At a charge of +3 the defect was also relaxed from the structure and spin that it has in DD-RSH-CAM, which gave the state that counts, whose gain on relaxing is from there. Last, this hybrid relaxed the defect straight from each supplied structure. At +5 that gave the state that counts, whose gain on relaxing is from there.", "With r²SCAN, VASP also relaxed the states that are stable or nearly so in a larger supercell, of 130 atoms whose images lie 12.7 Å apart, and corrected them likewise. That changed their energies by −0.08 eV at +5 and +0.04 eV at +4. HSE06 wasn't run in that cell, and its energies at those charges are given the same changes. A still larger cell might move a level by up to as much again, either way. Any other charge takes the change of the nearest one that was repeated.", "As the Fermi level rises through the gap, the defect's charge seems to go from +5 to +4, then +3, then +2, then +1, then 0. (+5/+4) lies 2.62 eV above the valence-band top and 1.54 eV below the conduction-band bottom. (+4/+3) lies 3.30 eV above the valence-band top and 0.86 eV below the conduction-band bottom. (+3/+2) isn't settled: at a charge of +2, its electron might trap itself in so polar a crystal, and no distortion that would trap it was calculated. (+2/+1) isn't settled: at a charge of +2, its electron might trap itself in so polar a crystal, and no distortion that would trap it was calculated. (+1/0) isn't settled: at a charge of +1, a further electron may well be held like the one before it, but this method can't show by how much. It isn't known whether the defect can turn negative.", "Counting from the valence-band top, the study from r²SCAN's energies, in HSE06's gap of 3.96 eV on r²SCAN's structure, has (+5/+4) at 2.61 eV; (+4/+3) not settled; (+3/+2) not settled; (+2/+1) not settled; (+1/0) not settled. Not all of that study's levels are settled.", "At a charge of +3, it has 6 O at 1.89 to 2.10 Å, and one Ti atom has moved 2.8 Å away from it. At a charge of +4, with one unpaired electron and 70% of the atoms' spin on one Ti, it has 6 O at 1.90 to 2.10 Å, and one Ti atom has moved 2.8 Å away from it. At a charge of +5, it has 6 O at 1.89 to 2.14 Å, and one Ti atom has moved 3.6 Å away from it.", "The defect's own relaxation in HSE06 gained 0.22 eV at +5, 0.13 eV at +4 and 0.04 eV at +3.", "At a charge of +4 the defect can capture a hole from the valence-band top, which frees 2.62 eV. The atoms then rearrange, by 26.4 amu^½ Å in mass-weighted distance, and give 1.22 eV to phonons, so the emission peaks at 1.40 eV. Of that relaxation, 0.38 eV is the correction for the cell's size, mostly for the ions' polarisation beyond it. The motion and its forces are only those within the cell. An atom moves by 1.5 Å or more, even to the nearest copy of the final structure. Any error in HSE06's gap passes into these energies. So this capture's relaxation may include a step from one well to another, which one pair of parabolas doesn't describe, and no phonon energy, Huang–Rhys factor, barrier or width is given. The two charges' structures weren't found in matching places and orientations, and copies that are alike in the crystal can differ in energy in this supercell at its one k-point. So the final state was relaxed again from its copy nearest the initial structure, and ended 0.18 eV higher. The relaxation above is to the state as first found, and is unsure by at least that difference, which is 14% of it. This isn't the light of a transition within Ta's own d or f shells, which wasn't calculated. This hybrid's light, as it's calculated here, wasn't checked against measurement.", "Where Ta has a partly filled d or f shell, its levels are less sure, since its starting structures and spins come mostly from semilocal functionals, and a hybrid too can misplace such a shell. At a charge of +5 the correction for the cell's size is 0.9 eV. It takes the charge as a point, and hasn't been tested here at so high a charge, so what rests on that state is less sure than usual.", "In such a compound of Ti, HSE06's gap may be too wide as well as too narrow, and the levels' depths err with it.", "At a charge of +5, +4 and +3 it has in effect taken one Ti's site in the first supercell, so the atom without a site is the host's."], "on DD-RSH-CAM": ["Our DFT code then relaxed the perfect cell and six of the defect's structures in DD-RSH-CAM, on the same lattice. The perfect cell's atoms moved by up to 0.04 Å, which gained 0.33 eV, and the defect's structures were given the same moves beforehand. The valence-band top and the gap of 5.19 eV are DD-RSH-CAM's by our DFT code for the crystal's own cell, whose atoms were relaxed likewise, but on a k-mesh and with its symmetry kept. That widened the gap by 0.26 eV. DD-RSH-CAM's share of exact exchange falls from 100% at short range to 19% at long range, which is the inverse of the crystal's electronic permittivity, and is half way between at 0.3 Å. Where a band edge is made of d levels whose shell isn't full, DD-RSH-CAM's gap can be far too wide: by 1 to 3 eV in the monoxides from MnO to NiO (Liu et al., 2020, J. Phys.: Condens. Matter 32, 015502). In our tests it is 0.7 eV too wide in TiO₂, whose shell is empty, and in LiCoO₂, whose cobalt has no moment, it is 6.5 eV where HSE06 gives 4.2.", "At each structure's end our DFT code searched for a lower electronic state, with the net spin free. The atoms were held in that search, so it can miss a state that is lower only once they have moved. At a charge of +3 the state that counts is that search's, with opposed moments and no net spin, and lies 1.66 eV below the state with no net spin from which the search began, which is part of its gain on relaxing.", "At a charge of +3 the defect was also relaxed from the structure and spin that it has in HSE06, which gave no clearly lower state that it holds tightly. Last, this hybrid relaxed the defect straight from each supplied structure. At +5 that gave the state that counts, whose gain on relaxing is from there.", "With r²SCAN, VASP also relaxed the states that are stable or nearly so in a larger supercell, of 130 atoms whose images lie 12.7 Å apart, and corrected them likewise. That changed their energies by −0.08 eV at +5 and +0.04 eV at +4. DD-RSH-CAM wasn't run in that cell, and its energies at those charges are given the same changes. A still larger cell might move a level by up to as much again, either way. Any other charge takes the change of the nearest one that was repeated.", "As the Fermi level rises through the gap, the defect's charge seems to go from +5 to +4, then +3, then +2, then +1, then 0. (+5/+4) lies 3.03 eV above the valence-band top and 2.16 eV below the conduction-band bottom. (+4/+3) lies 3.60 eV above the valence-band top and 1.59 eV below the conduction-band bottom. (+3/+2) isn't settled: at a charge of +2, its electron might trap itself in so polar a crystal, and no distortion that would trap it was calculated. (+2/+1) isn't settled: at a charge of +2, its electron might trap itself in so polar a crystal, and no distortion that would trap it was calculated. (+1/0) isn't settled: at a charge of +1, a further electron may well be held like the one before it, but this method can't show by how much. It isn't known whether the defect can turn negative.", "Counting from the valence-band top, the study from r²SCAN's energies, in HSE06's gap of 4.0 eV, has (+5/+4) at 2.61 eV; (+4/+3) not settled; (+3/+2) not settled; (+2/+1) not settled; (+1/0) not settled. That puts (+5/+4) 1.35 eV below HSE06's conduction-band bottom. Not all of that study's levels are settled.", "At a charge of +3, it has 6 O at 1.88 to 2.11 Å, and one Ti atom has moved 2.8 Å away from it. At a charge of +4, with one unpaired electron and 72% of the atoms' spin on one Ti, it has 6 O at 1.89 to 2.10 Å, and one Ti atom has moved 2.8 Å away from it. At a charge of +5, it has 6 O at 1.88 to 2.16 Å, and one Ti atom has moved 3.6 Å away from it.", "The defect's own relaxation in DD-RSH-CAM gained 0.33 eV at +5, 0.19 eV at +4 and 1.93 eV at +3.", "At a charge of +4 the defect can capture a hole from the valence-band top, which frees 3.03 eV. The atoms then rearrange, by 26.5 amu^½ Å in mass-weighted distance, and give 1.36 eV to phonons, so the emission peaks at 1.67 eV. Of that relaxation, 0.43 eV is the correction for the cell's size, mostly for the ions' polarisation beyond it. The motion and its forces are only those within the cell. An atom moves by 1.5 Å or more, even to the nearest copy of the final structure. Any error in DD-RSH-CAM's gap passes into these energies. So this capture's relaxation may include a step from one well to another, which one pair of parabolas doesn't describe, and no phonon energy, Huang–Rhys factor, barrier or width is given. The two charges' structures weren't found in matching places and orientations, and copies that are alike in the crystal can differ in energy in this supercell at its one k-point. So the final state was relaxed again from its copy nearest the initial structure, and ended 0.21 eV higher. The relaxation above is to the state as first found, and is unsure by at least that difference, which is 15% of it. This isn't the light of a transition within Ta's own d or f shells, which wasn't calculated. This hybrid's light, as it's calculated here, wasn't checked against measurement.", "Where Ta has a partly filled d or f shell, its levels are less sure, since its starting structures and spins come mostly from semilocal functionals, and a hybrid too can misplace such a shell. At a charge of +5 the correction for the cell's size is 0.9 eV. It takes the charge as a point, and hasn't been tested here at so high a charge, so what rests on that state is less sure than usual.", "At a charge of +5, +4 and +3 it has in effect taken one Ti's site in the first supercell, so the atom without a site is the host's."]}, "run_times": ["HSE06 single point, with a search for lower states, in our DFT code (60 atoms): 247 s on 8 vCPUs (AMD EPYC).", "HSE06 relaxation, with a search for lower states, in our DFT code, 6 runs (60 to 61 atoms): 240 to 5,061 s each on 8 vCPUs (AMD EPYC, Intel Xeon).", "HSE06 band edges of the host in our DFT code (5 atoms): 7 s on 16 vCPUs (AMD EPYC).", "HSE06 relaxation of the host's own cell in our DFT code (5 atoms): 13 s on 8 vCPUs (AMD EPYC).", "HSE06 band edges of the host in our DFT code (5 atoms): 16 s on 8 vCPUs (Intel Xeon).", "DD-RSH-CAM single point, with a search for lower states, in our DFT code (60 atoms): 341 s on 8 vCPUs (AMD EPYC).", "DD-RSH-CAM relaxation, with a search for lower states, in our DFT code, 7 runs (60 to 61 atoms): 403 to 15,285 s each on 8 vCPUs (AMD EPYC, Intel Xeon).", "DD-RSH-CAM band edges of the host in our DFT code (5 atoms): 13 s on 16 vCPUs (AMD EPYC).", "DD-RSH-CAM relaxation of the host's own cell in our DFT code (5 atoms): 23 s on 8 vCPUs (AMD EPYC).", "DD-RSH-CAM band edges of the host in our DFT code (5 atoms): 83 s on 8 vCPUs (Intel Xeon).", "HSE06 relaxation, with a search for lower states, in our DFT code, 2 runs (61 atoms): 20 to 24 s each on one H100.", "HSE06 single point, with a search for lower states, in our DFT code (61 atoms): 11 s on one H100.", "DD-RSH-CAM relaxation, with a search for lower states, in our DFT code, 2 runs (61 atoms): 30 to 34 s each on one H100.", "DD-RSH-CAM single point, with a search for lower states, in our DFT code (61 atoms): 13 s on one H100.", "HSE06 single point of a reference in our DFT code (1 atoms): 27 s on 8 vCPUs (AMD EPYC).", "r²SCAN single point, with a search for lower states, in our DFT code, 3 runs (60 to 61 atoms): 25 to 102 s each on 8 vCPUs (AMD EPYC, Intel Xeon).", "r²SCAN single point of a reference in our DFT code (1 atoms): 4 s on 8 vCPUs (AMD EPYC)."]}